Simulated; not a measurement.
{"formula": "CrMn2C", "space_group": "P2_1/m", "property": "relaxed structure and formation energy", "method": {"name": "r²SCAN", "program": "dft", "known_error": "On magnetic metals in our tests, it missed measured formation enthalpies by 0.08 eV per atom and volumes by 2% on average. Its competing phases and elements may have used any of our builds. Put on one zero, their energies agreed within 0.13 meV per atom in nine of ten, but about one magnetic run in fifty ended in another state."}, "notes": ["A learned potential took the relaxation's first steps, and DFT finished it. No distortion of lower symmetry was looked for, except any that an order of spins or orbitals brings, so the crystal may be unstable against one.", "The hull is built from a list of measured and predicted phases of these elements, in the same method. Most of those were relaxed by a learned potential and then loosely by DFT, which in a few left the potential's cell as it was.", "In our tests the cohesive energies of 22 transition metals missed by 0.4 eV per atom on average, and a compound carries its elements' errors in proportion.", "The states at the Fermi level are averaged over about 0.1 eV.", "r²SCAN puts the magnetic metals Cr, Fe and Co too low in energy beside many of their compounds, so one that has been made can seem unstable, most of all where that element is among its competing phases. In our tests, the formation energies of CoSb, Co₂P, Zr₂Co, HfCo₂, FeGe, FeSi and Cr₃Si lay about 0.1 to 0.2 eV per atom above measured ones, but those of Pt's alloys with Cr or Fe (CrPt₃, FePt, FePt₃ and Fe₃Pt) lay about as far below.", "r²SCAN can give a metal moments that are too large, or that the real one lacks, and can choose the wrong order."], "values": {"formation_energy_eV_per_atom": 0.086, "energy_above_hull_meV_per_atom": 144, "cohesive_energy_eV_per_atom": 4.3, "band_gap_eV": 0.0, "states_at_fermi_level_per_eV_per_atom": 0.3, "unenhanced_sommerfeld_coefficient_mJ_per_K2_per_mol_of_atoms": 0.71, "density_g_per_cm3": 6.87, "volume_Å3_per_atom": 10.51, "magnetic_order": "antiferromagnetic", "kind_of_order_is_decided_in_this_method": true, "net_moment_μB_per_formula_unit": 0.0, "dimensions_of_bonding": 3, "is_polar": false, "nearest_neighbours_Å": {"Cr–C": 2.03, "Mn–C": 2.06}, "neighbours": {"Cr": "3 C (1 at 2.03, 1 at 2.18 and 1 at 2.68 Å, the nearest two 84° apart), 10 Mn at 2.58 to 2.75 Å and 2 Cr at 2.83 Å", "Mn": "3 C (1 at 2.06, 1 at 2.12 and 1 at 2.45 Å, the nearest two 85° apart), 6 Mn at 2.44 to 2.83 Å and 5 Cr at 2.58 to 2.75 Å", "C": "3 Cr (1 at 2.03, 1 at 2.18 and 1 at 2.68 Å) and 6 Mn (2 at 2.06, 2 at 2.12 and 2 at 2.45 Å)"}, "lowest_mixture_of_other_formulas": [{"formula": "Mn2C", "space_group": "Pnnm", "share_of_atoms": 0.75, "formation_energy_eV_per_atom": -0.077, "structure_is_by_analogy": true}, {"formula": "Cr", "share_of_atoms": 0.25}], "energy_above_that_mixture_meV_per_atom": 144}, "structure": {"cell": {"a": 2.834, "b": 7.016, "c": 4.431, "beta": 107.44}, "sites": [["Cr", "2e", 0.0892, 0.25, 0.158], ["Mn", "4f", 0.3286, 0.065, 0.7218], ["C", "2e", 0.7225, 0.25, 0.5269]], "relaxed_in": "r²SCAN", "before_relaxation": {"source": "a calculated one from the Alexandria database", "space_group": "Cmcm", "cell": {"a": 2.686, "b": 8.31, "c": 6.688}, "sites": [["Cr", "4c", 0, 0.079, 0.25], ["Mn", "8f", 0, 0.3625, 0.0658], ["C", "4c", 0, 0.7641, 0.25]]}}, "notes_on_the_results": {"notes": ["The crystal's relaxation began in space group Cmcm with 8 atoms in the primitive cell, and didn't keep that symmetry.", "Through its 3 C, Cr shares edges with 2 Mn, and corners with 6 Cr (Cr–C–Cr 84 to 144°) and 14 Mn. Through its 3 C, Mn shares edges with 1 Cr and 3 Mn, and corners with 7 Cr and 9 Mn (Mn–C–Mn 85 to 142°).", "The formation energy is relative to antiferromagnetic bcc Cr, antiferromagnetic δ-Mn (lower in r²SCAN than its usual form) and graphite.", "Another structure of this formula, one from our own calculations in space group Pnma, lies 37 meV per atom below the crystal. That structure has a formation energy of 0.049 eV per atom and 10.9 Å³ per atom, and is listed with 16 atoms in its primitive cell. On its own mesh of k-points, that structure's gap is zero in r²SCAN."]}, "run_times": {"relaxation_and_ground_state": ["The learned potential PET-OMat, first guess at the structure, which DFT may not use (8 atoms): 12 s on 4 vCPUs (AMD EPYC).", "r²SCAN single point (8 atoms, 144 k-points, spin-polarised): 32 s on 4 vCPUs (AMD EPYC).", "r²SCAN single point, 2 runs (8 atoms, 576 k-points, spin-polarised, light settings): 47 to 60 s each on 16 vCPUs (AMD EPYC).", "r²SCAN relaxation, 10 runs: from 8 s (8 atoms, 576 k-points, 4 steps) to 39 s (16 atoms, 224 k-points, spin-polarised, 9 steps) on 16 vCPUs (AMD EPYC), summing to 3.5 min.", "r²SCAN single point, 15 runs (8 atoms, light settings): from 11 s (576 k-points) to 47 s (576 k-points, spin-polarised) on 4 vCPUs (AMD EPYC), summing to 5.4 min.", "r²SCAN single point, 22 runs (spin-polarised): from 5 s (8 atoms, 432 k-points, light settings) to 25 s (16 atoms, 540 k-points) on 16 vCPUs (AMD EPYC), summing to 4.9 min.", "r²SCAN single point, with its SCF unconverged, 2 runs (8 atoms, 576 k-points, spin-polarised, light settings): 2.9 to 3.7 min each on 4 vCPUs (AMD EPYC).", "r²SCAN single point with band energies (16 atoms, 540 k-points, bands at 392 k-points, spin-polarised): 63 s on 16 vCPUs (AMD EPYC).", "Together these used 3.8 vCPU-hours."]}}